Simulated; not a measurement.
{"formula": "Ni(BF4)F", "space_group": "C2/c", "property": "altermagnetism and spin splitting", "method": {"name": "r²SCAN+U (U = 2.4 eV on Ni)", "program": "dft", "known_error": "Its classing of a given order agreed with a second analysis for all 137 antiferromagnets in our tests, and r²SCAN overstated the largest splitting by 40% in the one metal that we set against photoemission (Yang et al., arXiv:2405.12575)."}, "notes": ["These values belong to the calculated collinear order, which may well not be the real one, and another order would have others.", "A mean splitting is over a k-mesh with points where symmetry allows no splitting, which in our tests made it typically 5% too low, and can hide most of a small one.", "The remaining notes are on the crystal's structure and ground state.", "In our tests on five chlorides and bromides, the gap in r²SCAN with a U was up to 1.5 eV too narrow. We have tested no fluoride, whose gap may be several eV too narrow.", "r²SCAN+U can choose the wrong magnetic order, or give one to a crystal that really has none."], "caution": "Some of these results are doubtful; see the notes after them.", "structure": {"cell": {"a": 7.348, "b": 7.046, "c": 7.194, "beta": 119.56}, "sites": [["Ni", "4a", 0, 0, 0], ["B", "4e", 0, 0.3945, 0.25], ["F", "4e", 0, 0.9109, 0.25], ["F", "8f", 0.0101, 0.2806, 0.4151], ["F", "8f", 0.177, 0.4895, 0.8315]], "relaxed_in": "r²SCAN+U (U = 2.4 eV on Ni)", "starting_structure": "a calculated one from the Alexandria database"}, "values": {"is_altermagnet": true, "largest_spin_moment_within_a_sphere_μB": 1.74, "wave_type": "d", "mean_splitting_in_the_top_1_eV_of_filled_states_eV": 0.012, "mean_splitting_in_the_bottom_1_eV_of_empty_states_eV": 0.024, "largest_splitting_in_those_filled_states_eV": 0.063, "is_clearly_below_other_sorts_of_order": false, "best_other_order_less_best_altermagnet_meV_per_magnetic_atom": 0.1}, "ground_state": {"method": "r²SCAN+U", "program": "dft", "energy_above_hull_meV_per_atom": 0, "magnetic_order": "antiferromagnetic"}, "notes_on_the_results": {"notes": ["In the calculated order, spins are opposed in all of the Ni–Ni pairs at 3.60 Å and in half at 5.09 Å. The real crystal's pattern can be another.", "It is an altermagnet, of d-wave type. No translation or inversion takes one spin's atoms to the other's, but a twofold rotation does. So the two spins' bands are split, with a sign that changes across two surfaces through Γ. Of the orders that were searched, the best that isn't an altermagnet lies within 0.5 meV per Ni of it, which is too close to rank. That compares the best order of each sort on the structure and k-points of the search's rougher runs, and so leaves out what each gains by relaxing. The two oppose about the same shares of the near pairs of spins, so a list of orders by those shares may show them as one. An order that alternates from cell to cell is no altermagnet. For each of the 5 distinct ways to double the cell, the one that is most like this order was also run, with no atom moved from this order's own relaxed structure. The lowest of those, which alternates across the (010) planes, lies within 0.5 meV per Ni of it, which is too close to rank. The energy that is given for the best other order counts the lowest of the doubled cells too.", "The splittings leave out spin–orbit coupling, and are between each band and the same band of the other spin at its k-point. The largest splitting found in the top 1 eV of the filled states is 0.063 eV, between −0.61 and −0.55 eV from the valence top, at the zone-boundary point k = (0.5, 0.5, −0.5). Bands are paired in order of energy, which understates a splitting where they cross. Here k is in the reciprocal axes of the conventional cell."]}, "run_times": {"this_property": ["r²SCAN+U single point, 6 runs (spin-polarised): from 16 s to 21 s (both of those: 28 atoms, 64 k-points) on 16 vCPUs (AMD EPYC), summing to 1.8 min."]}}